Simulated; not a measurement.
{"title": "On bare α-Al₂O₃(0001), TaF₅ converts the oxide: one Al atom leaves with F ligands, and the rest of the reagent stays", "sort": "conversion", "process": "A model of a step in thermal atomic layer etching. Materials and reagents are varied systematically, so this pair needn't be a known or workable etch.", "surface": "bare α-Al₂O₃(0001). The reacting atom is one of the top Al atoms, chosen for its low coordination. It starts with 3 O as neighbours.", "notation": "Each energy is that of its equation's right side less the left, so it's negative where energy is released. What isn't in square brackets is a gas.", "series": [{"series": "On oxides, TaF₅ converts the oxide: a metal atom leaves with F ligands, and the rest of the reagent stays", "what_changes": "the surface", "here": "bare α-Al₂O₃(0001)"}, {"series": "On bare α-Al₂O₃(0001), a reagent converts the oxide: one Al atom leaves with F ligands, and the rest of the reagent stays", "what_changes": "the reagent", "here": "TaF₅"}], "method": {"slab": "The slab was cut from the bulk crystal, with 4 Al–O₃–Al layers, of which the lowest is held. Its back is bare and relaxed. For this record DFT relaxed all but the 35 held atoms of the slab's 140 (Al₅₆O₈₄), in a periodic cell of 12.58 by 12.58 Å at 120° (1.37 nm²) that is 27.5 Å high.", "dft": "Plane-wave PAW DFT in our DFT code, with a cutoff of 570 eV (around which the plane waves fade out), the Γ point alone, Gaussian smearing of 0.02 eV and a dipole correction. Each gas is one molecule in a box, at the same cutoff. Structures were converged on r²SCAN+rVV10's own forces, to 0.03 eV/Å unless a doubt says otherwise, by our optimiser, in which a learned potential only chooses the next point. Each energy is then a single point with a search for lower electronic states, magnetic ones included. The values in HSE06-D3(BJ), rev-vdW-DF2, RPBE and ωB97M-V are such single points on r²SCAN+rVV10's structures, and not those methods' own minima or saddles. RPBE has no dispersion term, so can put a state that dispersion binds, as it does a large adsorbed molecule, far too high.", "search": "Each changed surface was searched with the potential PET-MAD-S 1.6, learned from r²SCAN without spin, with D3(BJ) added, in 432 relaxations from random starts, short hot dynamics, ligands placed anew and hops of anions. Only forms in which every ligand is whole and bonded to some metal atom or the new centre, and no other metal atom has moved by over 1.6 Å, were counted. Those counts include a deeper search, from new starts and with more moves of anions, for the surface with 1 Ta in place of its Al atom, and 2 F adsorbed. Molecules' shapes and spins were searched with the learned potential OrbMol-v2. DFT relaxed the lowest one or few of each, and its own lowest is given. A lower form may exist."}, "known_errors": ["This sort of step hasn't been checked against measurements on surfaces.", "A search with twice the effort and another seed led DFT to a form of one of the changed surfaces over 0.1 eV lower in 11 of 46 repeated cases (by up to 1.33 eV). Those repeats were made without any deeper search. On halides, slabs with 1.5 to 2.1 times the atoms changed 12 cases' energies by 0.076 eV on average (2.1% of their mean size), and by at most 0.22. VASP, on the same structures and where it found the same total moments, changed 26 cases' energies by 0.035 eV on average (1.3% of their mean size), and by at most 0.18. A finer k-mesh changed 24 cases' energies by 0.007 eV on average (0.2% of their mean size), and by at most 0.08.", "With two or more ligands on the atom, one search alone can miss a far lower form. ", "Molecules and crystals passed our check of the changes between like cases, against measured or tabulated enthalpies, which include the vibrations that these energies lack. r²SCAN+rVV10's mean errors, with their shares of the enthalpies' mean size, were 0.17 eV (5%) for 19 sublimations of halides, 0.10 eV (9%) for 13 gaseous dimers and adducts, 0.31 eV (33%) for 9 gas reactions that each exchange two to four F for Cl (half of it from InF₃ alone) and 0.33 eV (35%) for 4 reactions that form gaseous acetylacetonates. In the first two groups its values mostly lie above the enthalpies. On r²SCAN+rVV10's structures the four shares were 4, 8, 50 and 52% in HSE06-D3(BJ); 11, 10, 39 and 46% in rev-vdW-DF2; 43, 42, 41 and 53% in RPBE; 4, 5, 35 and 24% in ωB97M-V.", "Energies are electronic ones, extrapolated to no smearing, with no zero-point, thermal or entropy terms and no spin–orbit coupling. They hold for this slab and coverage, and the slab's size wasn't varied for this case.", "These are differences between minima. No barrier was calculated, nor any decomposition of the ligands, and each gas is the one written molecule, though some would condense or form larger ones.", "A conversion counts from the free reagent and the bare surface, so it includes the binding of all that stays. The merely adsorbed reagent may lie far lower, so a negative value doesn't show that the oxide is etched."], "values": [{"quantity": "energy of the conversion", "definition": "[the starting surface] + TaF₅ → [the surface with 1 Ta in place of its Al atom, and 2 F adsorbed] + AlF₃", "eV": {"r²SCAN+rVV10": -1.6, "HSE06-D3(BJ)": -1.75, "rev-vdW-DF2": -1.67, "RPBE": -1.61, "ωB97M-V": -1.64}, "agreement": "The 4 methods with dispersion agree on the sign, and span 0.15 eV, or 9% of r²SCAN+rVV10's value. RPBE, without dispersion, has the same sign as r²SCAN+rVV10."}], "states": {"about": "All of these are r²SCAN+rVV10's, unless a key names another method. An atom's number is its place in the cell, and a bonded neighbour is any atom within about 1.3 times the sum of the covalent radii. A slab's gap and edges are those of the whole thin slab at its k-points, surface states and underside included, so they aren't the material's own. Where a molecule has no bound empty level, its LUMO is a state of its box. The dipole is the whole cell's, and is positive where its positive end is on top. Numbers differ from state to state. Positions are those of the reacting atom, its ligands and their bonded neighbours, or of the atoms around a vacancy, with the vacuum along +z.", "each": [{"state": "the starting surface", "formula": "Al₅₆O₈₄", "bonded_neighbours_Å": {"Al139": "O130 1.69, O126 1.69, O118 1.69"}, "bonds_that_tie_it_to_the_surface_Å": {"Al139": [1.69, 1.69, 1.69]}, "bader_charges_e": {"Al139": 2.55}, "gap_eV": {"r²SCAN+rVV10": 5.37, "HSE06-D3(BJ)": 6.18}, "band_edges_from_the_vacuum_eV": {"r²SCAN+rVV10": {"highest_filled": -6.65, "lowest_empty": -1.28}, "HSE06-D3(BJ)": {"highest_filled": -7.37, "lowest_empty": -1.19}}, "dipole_e_Å": 0.01, "positions_Å": "O118 10.56 3.56 12.62; O126 8.71 5.81 12.62; O130 7.69 3.08 12.62; Al139 8.98 4.15 12.76"}, {"state": "TaF₅", "formula": "TaF₅", "bonded_neighbours_Å": {"Ta1": "F2 1.84, F5 1.84, F3 1.84, F6 1.88, F4 1.88"}, "bader_charges_e": {"Ta1": 3.21, "F6": -0.66}}, {"state": "the surface with 1 Ta in place of its Al atom, and 2 F adsorbed", "formula": "Al₅₅TaO₈₄F₂", "bonded_neighbours_Å": {"Ta140": "O118 1.82, O130 1.82, O126 1.83, F141 1.87"}, "bonds_that_tie_it_to_the_surface_Å": {"Ta140": [1.82, 1.82, 1.83]}, "ligands'_bonds_to_metal_atoms_Å": ["F: F141–Ta140 1.87", "F: F142–Al138 1.66"], "bader_charges_e": {"Ta140": 2.96, "F141": -0.67, "F142": -0.9, "sum over the ligands": -1.56}, "gap_eV": {"r²SCAN+rVV10": 4.33, "HSE06-D3(BJ)": 5.59}, "band_edges_from_the_vacuum_eV": {"r²SCAN+rVV10": {"highest_filled": -6.97, "lowest_empty": -2.64}, "HSE06-D3(BJ)": {"highest_filled": -7.79, "lowest_empty": -2.2}}, "dipole_e_Å": -0.58, "positions_Å": "O118 10.55 3.60 12.68; O126 8.69 5.77 12.67; O130 7.71 3.07 12.66; Al138 9.88 -0.50 13.28; Ta140 8.98 4.13 13.43; F141 8.96 4.17 15.30; F142 9.86 -0.45 14.94"}, {"state": "AlF₃", "formula": "AlF₃", "bonded_neighbours_Å": {"Al1": "F4 1.63, F3 1.63, F2 1.63"}, "bader_charges_e": {"Al1": 2.6, "F2": -0.87, "F3": -0.87, "F4": -0.87}, "homo_lumo_gap_eV": {"r²SCAN+rVV10": 8.18, "HSE06-D3(BJ)": 9.33}, "positions_Å": "Al1 8.02 8.16 7.73; F2 8.25 8.48 9.31; F3 8.06 6.62 7.20; F4 7.74 9.38 6.69"}]}, "run_times": ["r²SCAN+rVV10 relaxation in our DFT code, with the learned potential PET-MAD choosing the steps, 2 runs (140 to 142 atoms): 36 to 128 s each on 16 vCPUs (AMD EPYC).", "r²SCAN+rVV10 single point in our DFT code, with a search for lower electronic states, 2 runs (140 to 142 atoms): 47 to 108 s each on 16 vCPUs (AMD EPYC, Intel Xeon).", "search for low forms with the learned potential PET-MAD and D3(BJ), 4 runs (142 atoms): 1,321 to 5,005 s each on 16 vCPUs (AMD EPYC, Intel Xeon).", "search for low forms with the learned potential PET-MAD and D3(BJ) (140 atoms): 2,277 s on 32 vCPUs (Intel Xeon).", "rev-vdW-DF2 single point in our DFT code, with a search for lower electronic states, 2 runs (140 to 142 atoms): 32 to 102 s each on 16 vCPUs (AMD EPYC, Intel Xeon).", "RPBE single point in our DFT code, with a search for lower electronic states, 2 runs (140 to 142 atoms): 20 to 55 s each on 16 vCPUs (AMD EPYC).", "HSE06-D3(BJ) single point in our DFT code, with a search for lower electronic states (140 atoms): 16 s on one H200.", "ωB97M-V single point in our DFT code, with a search for lower electronic states (140 atoms): 20 s on one H200.", "search for a molecule's low forms with the learned potential OrbMol-v2, 2 runs (4 to 6 atoms): 13 to 21 s each on 8 vCPUs (AMD EPYC).", "r²SCAN+rVV10 relaxation of a molecule in our DFT code, with the learned potential OrbMol-v2 choosing the steps, 2 runs (4 to 6 atoms): 13 to 56 s each on 16 vCPUs (AMD EPYC, Intel Xeon).", "r²SCAN+rVV10 single point of a molecule in our DFT code, with a search for lower electronic states, 2 runs (4 to 6 atoms): 29 to 120 s each on 8 vCPUs (AMD EPYC, Intel Xeon).", "rev-vdW-DF2 single point of a molecule in our DFT code, with a search for lower electronic states, 2 runs (4 to 6 atoms): 18 to 22 s each on 8 vCPUs (AMD EPYC).", "RPBE single point of a molecule in our DFT code, with a search for lower electronic states, 2 runs (4 to 6 atoms): 10 to 13 s each on 8 vCPUs (AMD EPYC).", "HSE06-D3(BJ) single point of a molecule in our DFT code, with a search for lower electronic states (6 atoms): 132 s on 16 vCPUs (Intel Xeon).", "ωB97M-V single point of a molecule in our DFT code, with a search for lower electronic states (6 atoms): 57 s on 16 vCPUs (AMD EPYC).", "HSE06-D3(BJ) single point in our DFT code, with a search for lower electronic states (142 atoms): 15 s on one H100.", "ωB97M-V single point in our DFT code, with a search for lower electronic states (142 atoms): 30 s on one H100.", "HSE06-D3(BJ) single point of a molecule in our DFT code, with a search for lower electronic states (4 atoms): 20 s on 8 vCPUs (AMD EPYC).", "ωB97M-V single point of a molecule in our DFT code, with a search for lower electronic states (4 atoms): 63 s on 8 vCPUs (AMD EPYC)."]}